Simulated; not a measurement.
{"formula": "Ba2Cu2O3", "space_group": "C2/m", "property": "elastic stiffness", "method": {"name": "r²SCAN, from the stresses under strains of about 1% with the atoms relaxed, at 0 K", "program": "dft", "known_error": "In our tests of r²SCAN on semiconductors and insulators without moments, the bulk modulus was typically 6% from the measured one (167 crystals), and the shear modulus 4%, mostly too high (57)."}, "notes": ["The constants are the independent ones, in Voigt's notation, with x along a and y in the plane of a and b.", "The first three moduli are a polycrystal's, as Hill's means of Reuss's and Voigt's bounds, and they give the sound speeds and the Debye temperature. The hydrostatic bulk modulus is a single crystal's, in the limit of zero pressure. The minimum conductivity is Cahill's estimate of what vibrations alone would carry in the same solid fully disordered, at high temperature, and isn't the crystal's.", "An elastically stable crystal can still have unstable vibrations.", "The remaining notes are on the crystal's structure and ground state.", "r²SCAN binds monovalent Cu in oxides too weakly against divalent Cu and the metal, by about 0.1 eV for each Cu atom in our test against measurement. So it makes Cu₂O unstable against CuO and Cu, though the real one is stable.", "r²SCAN puts Cu's and Ag's filled d levels too high, so such a compound's gap is typically 0.8 to 1.5 eV too narrow, and can close."], "caution": "Some of these results are doubtful; see the notes after them.", "structure": {"cell": {"a": 13.34, "b": 4.073, "c": 5.584, "beta": 103.07}, "sites": [["Ba", "4i", 0.3659, 0, 0.7061], ["Cu", "4i", 0.0839, 0, 0.7866], ["O", "2a", 0, 0, 0], ["O", "4i", 0.17, 0, 0.59]], "relaxed_in": "r²SCAN", "starting_structure": "a calculated one from the Alexandria database"}, "values": {"bulk_modulus_GPa": 52.1, "shear_modulus_GPa": 17.9, "young_modulus_GPa": 48.3, "poisson_ratio": 0.35, "elastically_stable": true, "elastic_constants_GPa": {"C11": 103, "C12": 35.5, "C13": 62.1, "C22": 71.3, "C23": 33.2, "C33": 64.8, "C44": 19.0, "C55": 34.6, "C66": 13.7, "C15": -22.1, "C25": -4.0, "C35": -10.8, "C46": 5.4}, "density_g_per_cm3": 5.05, "hydrostatic_bulk_modulus_GPa": 48.5, "bulk_modulus_bounds_GPa": [48.5, 55.7], "shear_modulus_bounds_GPa": [15.2, 20.7], "universal_anisotropy_index": 2.0, "bulk_over_shear_modulus": 2.9, "young_moduli_along_x_y_z_GPa": [39.3, 53.8, 25.0], "linear_compressibilities_along_x_y_z_per_TPa": [1.62, 8.72, 10.3], "longitudinal_sound_speed_km_per_s": 3.88, "transverse_sound_speed_km_per_s": 1.88, "mean_sound_speed_km_per_s": 2.12, "debye_temperature_K": 228, "minimum_lattice_thermal_conductivity_W_per_m_K": 0.56}, "ground_state": {"method": "r²SCAN", "program": "dft", "energy_above_hull_meV_per_atom": 41, "magnetic_order": "none"}, "notes_on_the_results": {"notes": ["The crystal is so anisotropic that its polycrystal's shear modulus, and what follows from that, is only a rough guide."]}, "run_times": {"this_property": ["r²SCAN relaxation in a fixed cell for the elastic constants, 9 runs (7 atoms, 144 k-points): from 6 s to 11 s (both of those: 4 steps) on 16 vCPUs (AMD EPYC), summing to 79 s."]}}